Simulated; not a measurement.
{"formula": "Ag2Ni3F8", "space_group": "C2/m", "property": "relaxed structure and formation energy", "method": {"name": "r²SCAN+U (U = 2.4 eV on Ni)", "program": "dft", "known_error": "On oxides and halides with a U in our tests, it missed measured formation enthalpies by 0.03 eV per atom and volumes by 1% on average. Its competing phases and elements may have used one too. Put on one zero, their energies agreed within 0.13 meV per atom in nine of ten, but about one magnetic run in fifty ended in another state."}, "notes": ["The hull is built from a list of measured and predicted phases of these elements, in the same method. Most of those were relaxed by a learned potential and then loosely by DFT, which in a few left the potential's cell as it was.", "The energies of the metals with a U, and of O₂, F₂ and Cl₂, each have a shift that is fitted to measured formation enthalpies.", "In our tests on fluorides of Cr and Co, the method favoured the metal's higher valence by about 0.2 eV per metal atom, which bears on the energy above the hull.", "A label such as Ni1 counts that element's sites, in the structure's order.", "The formation energy is relative to fcc Ag, Ni's fitted energy and F₂'s fitted energy.", "Our list of phases has no other structure of this formula, so none was compared.", "In our tests on five chlorides and bromides, the gap in r²SCAN with a U was up to 1.5 eV too narrow. We have tested no fluoride, whose gap may be several eV too narrow.", "r²SCAN+U can choose the wrong magnetic order, or give one to a crystal that really has none."], "caution": "Some of these results are doubtful; see the notes after them.", "structure": {"cell": {"a": 11.56, "b": 6.119, "c": 5.25, "beta": 71.99}, "sites": [["Ag", "4i", 0.2733, 0, 0.1621], ["Ni", "2a", 0, 0, 0], ["Ni", "4h", 0, 0.2567, 0.5], ["F", "4i", 0.0946, 0, 0.5998], ["F", "4i", 0.3985, 0, 0.4399], ["F", "8j", 0.0989, 0.2242, 0.1148]], "relaxed_in": "r²SCAN+U (U = 2.4 eV on Ni)", "before_relaxation": {"source": "a calculated one from the Alexandria database", "space_group": "C2/m", "cell": {"a": 11.207, "b": 6.223, "c": 5.285, "beta": 90.45}, "sites": [["Ag", "4i", 0.2781, 0, 0.0026], ["Ni", "2a", 0, 0, 0], ["Ni", "4h", 0, 0.2553, 0.5], ["F", "4i", 0.0941, 0, 0.6698], ["F", "4i", 0.401, 0, 0.3685], ["F", "8j", 0.0976, 0.224, 0.1814]]}}, "values": {"formation_energy_eV_per_atom": -1.924, "energy_above_hull_meV_per_atom": 44, "band_gap_eV": 2.53, "gap_is_direct": false, "least_direct_gap_eV": 2.65, "density_g_per_cm3": 5.11, "volume_Å3_per_atom": 13.58, "magnetic_order": "ferromagnetic", "kind_of_order_is_decided_in_this_method": false, "net_moment_μB_per_formula_unit": 6.0, "dimensions_of_bonding": 3, "is_polar": false, "nearest_neighbours_Å": {"Ni–F": 1.98, "Ag–F": 2.35}, "neighbours": {"Ag": "6 F at 2.35 to 2.57 Å [AgF₆ trigonal prism]", "Ni1": "6 F (4 at 1.99 and 2 at 2.05 Å) [NiF₆ octahedron, angles 82 to 98°]", "Ni2": "6 F (2 at 1.98, 2 at 2.00 and 2 at 2.07 Å) [NiF₆ octahedron, angles 81 to 98°]", "F1": "3 Ni (1 at 2.05 and 2 at 2.07 Å) and 1 Ag at 2.57 Å", "F2": "2 Ni at 1.98 Å (97° apart) and 1 Ag at 2.35 Å", "F3": "2 Ni at 1.99 and 2.00 Å (100° apart) and 2 Ag at 2.41 and 2.51 Å"}, "shortest_distances_of_other_pairs_Å": {"Ni–Ni": 2.98, "Ag–Ni": 3.48, "Ag–Ag": 3.62}, "lowest_mixture_of_other_formulas": [{"formula": "AgNiF3", "space_group": "I4/mcm", "share_of_atoms": 0.769, "formation_energy_eV_per_atom": -1.866, "structure_is_from": "our own calculations"}, {"formula": "NiF2", "space_group": "P4_2/mnm", "share_of_atoms": 0.231, "formation_energy_eV_per_atom": -2.309, "structure_is_from": "the Materials Project"}], "energy_above_that_mixture_meV_per_atom": 44}, "notes_on_the_results": {"notes": ["DFT reaches this structure both by itself and after a learned potential has taken the relaxation's first steps. No distortion of lower symmetry was looked for, except any that an order of spins or orbitals brings, so the crystal may be unstable against one.", "Another state ties with parallel spins, which are shown by convention.", "The lowest orders that were compared lie within 1 meV per magnetic atom of each other, so in this method the crystal would order only below about 10 K, if at all, unless other pairs of spins couple more strongly.", "The crystal's relaxation moved far from the starting structure.", "Through its 6 F, Ag shares edges with 2 Ag and 3 Ni, and corners with 7 Ni. Through its 6 F, Ni1 shares edges with 2 Ag and 4 Ni, and corners with 6 Ag. Through its 6 F, Ni2 shares edges with 2 Ag and 4 Ni, and corners with 4 Ag.", "The magnetic order is undecided, since the lowest states are too close to rank with confidence.", "The gap depends on the order: in r²SCAN+U and on the same k-points, another state, with opposed spins and no net moment, has a gap that is 0.11 eV wider.", "Occupations of the d shells' natural orbitals, out of 1 for each spin, with U = 2.4 eV on Ni: Ni1, majority 1.00 × 5 and minority 1.00 × 3, 0.11, 0.10; Ni2, majority 1.00 × 5 and minority 1.00 × 3, 0.11, 0.10.", "The band gap is indirect, from the zone-boundary point k = (0, 0, 0.5) to Γ. Both edges of the gap belong to the majority spin. The least direct gap within one spin lies at Γ. Here k is in the reciprocal axes of the conventional cell."]}, "run_times": {"relaxation_and_ground_state": ["The learned potential PET-OMat, first guess at the structure, which DFT may not use (13 atoms): 9 s on 4 vCPUs (Intel Xeon).", "r²SCAN+U single point, 9 runs (13 atoms): from 10 s (60 k-points, light settings) to 17 s (60 k-points, spin-polarised, light settings) on 4 vCPUs (AMD EPYC), summing to 1.9 min.", "r²SCAN+U single point, 17 runs (spin-polarised, light settings): from 10 s (26 atoms, 30 k-points) to 29 s (26 atoms, 120 k-points) on 16 vCPUs (AMD EPYC), summing to 3.9 min.", "r²SCAN+U relaxation, 6 runs (spin-polarised): from 8 s (13 atoms, 48 k-points, 2 steps) to 24 s (26 atoms, 108 k-points, 2 steps) on 16 vCPUs (AMD EPYC), summing to 93 s.", "r²SCAN+U single point with band energies, 2 runs (13 atoms, 216 k-points, spin-polarised): 16 s (bands at 10 k-points) and 21 s (bands at 110 k-points) on 16 vCPUs (AMD EPYC).", "Together these used 1.8 vCPU-hours."]}}